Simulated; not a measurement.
{"formula": "Rb2AuI", "space_group": "R-3m", "property": "effective masses", "method": {"name": "r²SCAN+rVV10 without spin–orbit coupling or phonons, as the bare bands' conductivity masses, averaged over each edge's carriers at 300 K", "program": "The DFT code and BoltzTraP2 26.3.1", "known_error": "We have no test on bands as narrow as its holes', whose masses depend strongly on the functional, and whose real carriers often hop as small polarons, while in our tests the electrons' masses of 12 semiconductors were 8% off HSE06's."}, "notes": ["A carrier's mass is the harmonic mean over directions.", "The distance to the next band is the least at one k-point, among the states within 0.1 eV of the edge.", "Spin–orbit coupling on its heavy atoms can change the masses markedly.", "Coordinates of k are in the reciprocal axes of the conventional cell.", "The remaining notes are on the crystal's structure and ground state.", "In our tests on compounds of Rh, Ir, Pd, Pt or Au with oxygen or a halogen, the gap in r²SCAN+rVV10 was typically 30 to 50% narrower than HSE06's, which may itself be too wide.", "With spin–orbit coupling a gap in r²SCAN+rVV10 is usually too narrow, so it needn't be nearer the real one than the gap without."], "values": {"electron_mass_mₑ": 0.53, "electron_masses_by_direction_mₑ": {"in the ab plane": 0.46, "along c": 0.78}, "electron_density_of_states_mass_mₑ": 1.2, "effective_density_of_conduction_states_at_300_K_per_cm3": 3.3e+19, "conduction_bottom_at": "zone-boundary point k = (0.5, 0, 0.5)", "distance_to_the_next_conduction_band_eV": 1.14, "hole_mass_mₑ": 4.3, "hole_masses_by_direction_mₑ": {"in the ab plane": 3.1, "along c": 19}, "hole_density_of_states_mass_mₑ": 12, "effective_density_of_valence_states_at_300_K_per_cm3": 1.1e+21, "valence_top_at": "near k = (0.35, 0.31, 0.5)", "distance_to_the_next_valence_band_eV": 0.49}, "structure": {"cell": {"a": 5.006, "c": 24.561}, "sites": [["Rb", "6c", 0, 0, 0.2551], ["Au", "3a", 0, 0, 0], ["I", "3b", 0, 0, 0.5]], "relaxed_in": "r²SCAN+rVV10", "starting_structure": "a calculated one from the Alexandria database"}, "ground_state": {"method": "r²SCAN+rVV10", "program": "dft", "energy_above_hull_meV_per_atom": 63, "magnetic_order": "none"}, "run_times": {"this_property": ["r²SCAN+rVV10 single point with band energies, 3 runs (4 atoms, 64 k-points): from 5 s (bands at 1 k-point) to 18 s (bands at 208 k-points) on 4 vCPUs (Intel Xeon), summing to 38 s.", "r²SCAN+rVV10 single point with band energies, 4 runs (4 atoms, 64 k-points): from 4 s (bands at 254 k-points) to 14 s (bands at 320 k-points) on 16 vCPUs (Intel Xeon), summing to 36 s.", "BoltzTraP2, band interpolation and Boltzmann transport (4 atoms, 4 bands, 725 irreducible k-points): 15 s on 4 vCPUs (AMD EPYC).", "Together these used 13 vCPU-minutes."]}}